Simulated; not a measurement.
{"formula": "LaY2Te4", "space_group": "Cmcm", "property": "band gap", "method": {"name": "HSE06, without phonons or spin–orbit coupling, but for the values that name the coupling", "program": "dft", "known_error": "In our tests HSE06 closed several narrow gaps, of up to 0.3 eV, and an optical one of 0.75 eV. A zero can also be false where the real crystal has a lower symmetry."}, "notes": ["The calculation keeps the crystal's symmetry, so it could miss a gap that needs orbitals or charges to order, or atoms to pair."], "structure": {"cell": {"a": 4.342, "b": 14.316, "c": 14.895}, "sites": [["La", "4c", 0, 0.121, 0.25], ["Y", "8f", 0, 0.3683, 0.0654], ["Te", "4a", 0, 0, 0], ["Te", "4c", 0, 0.4547, 0.25], ["Te", "8f", 0, 0.2736, 0.6205]], "relaxed_in": "r²SCAN+rVV10", "starting_structure": "a calculated one from the Alexandria database"}, "values": {"band_gap_eV": 0.0, "band_gap_with_spin_orbit_eV": 0.0}, "ground_state": {"method": "r²SCAN+rVV10", "program": "dft", "energy_above_hull_meV_per_atom": 20, "band_gap_eV": 0.0, "band_gap_with_spin_orbit_eV": 0.0, "magnetic_order": "none"}, "notes_on_the_results": {"notes": ["When HSE06 is made self-consistent with spin–orbit coupling, there is still no gap."]}, "run_times": {"this_property": ["HSE06 single point with band energies (14 atoms, 48 k-points, bands at 4 k-points): 75 s on 32 vCPUs (Intel Xeon).", "r²SCAN+SOC single point with band energies (14 atoms, 80 k-points, with a search for the band edges over many further k-points): 62 s on 16 vCPUs (Intel Xeon).", "HSE06+SOC single point with band energies (14 atoms, 48 k-points, bands at 2 k-points): 23 min on 16 vCPUs (Intel Xeon).", "r²SCAN single point (14 atoms, 24 k-points): 21 s on 4 vCPUs (Intel Xeon).", "r²SCAN single point (14 atoms, 192 k-points): 23 s on 16 vCPUs (Intel Xeon).", "r²SCAN single point with band energies (14 atoms, 96 k-points, bands at 118 k-points): 26 s on 16 vCPUs (Intel Xeon).", "Together these used 7.4 vCPU-hours."]}}